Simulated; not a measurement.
{"formula": "Fe3Al2Si4", "space_group": "Cmcm", "property": "relaxed structure and ground state", "method": {"name": "PBEsol", "program": "VASP 6.6.1", "in_general": "The crystal is relaxed with density functional theory in VASP, a plane-wave PAW code, using PBEsol, a GGA functional, with spin. DFT starts from a learned potential's guess (PET-MAD or PET-OMat) where that lies near the starting structure, and from the starting structure too where the guess goes far. A few collinear magnetic orders are tried wherever a moment survives, and the relaxation keeps the starting symmetry unless such an order lowers it. All this is at 0 K, for perfectly ordered crystals, without zero-point energy, spin–orbit coupling, a Hubbard U or long-range dispersion forces. VASP gives the energies, forces and stresses, and our own optimiser moves the atoms and the cell, with the stress corrected for the finite cutoff."}, "values": {"volume_Å3_per_atom": 12.18, "density_g_per_cm3": 5.06, "formation_energy_eV_per_atom": -0.515, "band_gap_eV": 0.0, "magnetic_order": "none"}, "structure": {"cell": {"a": 3.628, "b": 12.112, "c": 9.98}, "sites": [["Fe", "4c", 0, 0.1469, 0.25], ["Fe", "8f", 0, 0.3499, 0.126], ["Al", "8f", 0, 0.4427, 0.6095], ["Si", "4c", 0, 0.7582, 0.25], ["Si", "4c", 0, 0.9537, 0.25], ["Si", "8f", 0, 0.1803, 0.013]], "relaxed_in": "PBEsol", "starting_structure": "a measured one from the Crystallography Open Database", "before_relaxation": {"space_group": "Cmcm", "cell": {"a": 3.669, "b": 12.385, "c": 10.147}, "sites": [["Fe", "4c", 0, 0.1472, 0.25], ["Fe", "8f", 0, 0.351, 0.1254], ["Al", "8f", 0, 0.4425, 0.6086], ["Si", "4c", 0, 0.7604, 0.25], ["Si", "4c", 0, 0.9552, 0.25], ["Si", "8f", 0, 0.1809, 0.015]]}}, "measured": ["Measured at 293 K: a = 3.669 Å, b = 12.385 Å and c = 10.147 Å (Yanson et al., Acta Crystallographica C, 1996; COD 2005762). The relaxed volume is 4.9% smaller. In the measured cell, the relaxed fractional coordinates put every atom within 0.03 Å of its measured place."], "notes_on_the_results": {"notes": ["Relaxed Fe₃Al₂Si₄: space group Cmcm, 18 atoms in the primitive cell, 12.18 Å³ per atom, 5.06 g/cm³", "Neighbours: Fe1 has 5 Si (2 at 2.26, 1 at 2.34 and 2 at 2.40 Å), 4 Al at 2.54 Å and 2 Fe at 2.75 Å. Fe2 has 7 Si at 2.31 to 2.53 Å, 2 Fe at 2.47 and 2.75 Å and 2 Al at 2.52 and 2.61 Å. Al has 4 Fe (1 at 2.52, 2 at 2.54 and 1 at 2.61 Å), 5 Si (2 at 2.54, 2 at 2.61 and 1 at 2.81 Å) and 2 Al at 2.59 and 2.80 Å. Si1 has 6 Fe (2 at 2.26 and 4 at 2.46 Å), 3 Si (1 at 2.37 and 2 at 2.73 Å) and 2 Al at 2.81 Å. Si2 has 5 Fe (1 at 2.34 and 4 at 2.53 Å), 1 Si at 2.37 Å and 4 Al at 2.61 Å. Si3 has 4 Fe (2 at 2.31, 1 at 2.34 and 1 at 2.40 Å), 3 Si (2 at 2.49 and 1 at 2.73 Å) and 2 Al at 2.54 Å.", "Formation energy: −0.515 eV per atom, from hcp Fe (space group P6_3/mmc, antiferromagnetic in PBEsol, unlike the real metal; PBEsol puts this form 36 meV per atom lower than bcc Fe), fcc Al (space group Fm-3m) and Si (space group Fd-3m).", "Magnetism: no moments. No lower state came from starting with parallel or opposed spins.", "Band gap (PBEsol): none, so it is a metal. Its electrons could fill whole bands, but these overlap the next by at least 1.51 eV. The density of states at the Fermi level, averaged over about 0.1 eV, is 0.21 per eV per atom."]}, "run_times": {"this_calculation": ["VASP, PBEsol single point, 19 runs: from 40 s (18 atoms, 108 k-points, light settings) to 7.5 min (36 atoms, 72 k-points, spin-polarised, light settings) on 32 vCPUs, summing to 53 min.", "The learned potential PET-OMat, finite-difference Hessian to precondition DFT's relaxation (18 atoms): 10 s on 4 vCPUs (AMD EPYC).", "VASP, PBEsol relaxation (18 atoms, 96 k-points, 4 steps): 2.5 min on 32 vCPUs (AMD EPYC).", "VASP, PBEsol single point with band energies (18 atoms, 192 k-points, bands at 131 k-points): 3.4 min on 32 vCPUs (AMD EPYC).", "Together these used 31 vCPU-hours."]}}